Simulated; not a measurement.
{"formula": "TiTaMo", "space_group": "Cm", "property": "orbital make-up of the electronic states", "method": {"name": "r²SCAN, with Löwdin's projections of the states", "program": "our DFT code", "known_error": "In our tests on 61 crystals, our DFT code and VASP agreed within 0.05 eV on a centre and 1 point on a share nine times in ten, but another choice of orbitals often changes a share by 10 to 60% of itself, and typically moves a centre by 0.1 eV, or by 0.3 for an early metal's d and 0.7 for a metal's p."}, "notes": ["Our DFT code projects the states on free atoms' orbitals, made orthogonal by Löwdin's method, and our own script averages over energy, so counts and shares are approximate.", "A shell's centre is the mean energy of the middle 80% of its filled states, over all its element's atoms, and its marks are the means around their 10% and 90% points. Its count includes its share of the bonds, so a formally empty shell has one too.", "Energies are from the Fermi level, and states are counted down to −17 eV. A shell may have gaps between its marks, so its centre is a mean and needn't be a level. Weight in a distant band can pull a mark far out, and the centre too.", "Densities of states are of both spins, and are converged to about 5%, except beside narrow peaks and in dips. Those at the Fermi level are averaged over about 0.1 eV, so beside a steep edge they take in its tail.", "The rest of the states lies in shells that aren't named, such as most elements' outer s, or in no orbital, as between the atoms. Most metals' empty p shells aren't projected on, so their neighbours' counts and shares take in part of that weight.", "These states are calculated without spin–orbit coupling, which would split Ta 5d."], "caution": "The crystal's structure or ground state is in some doubt; see the notes after the results.", "structure": {"cell": {"a": 9.725, "b": 4.473, "c": 5.64, "beta": 125.13}, "sites": [["Ti", "2a", 0, 0, 0], ["Ti", "2a", 0.3438, 0, 0.1618], ["Ta", "2a", 0.0365, 0, 0.5297], ["Ta", "2a", 0.6929, 0, 0.3661], ["Mo", "2a", 0.3578, 0, 0.6813], ["Mo", "2a", 0.6772, 0, 0.8489]], "relaxed_in": "r²SCAN", "starting_structure": "a calculated one from the Alexandria database"}, "values": {"filled_shells": {"Ti 3d": {"electrons_per_atom": 2.8, "centre_eV": -1.45, "lower_mark_eV": -3.4, "upper_mark_eV": -0.2}, "Ta 5d": {"electrons_per_atom": 4.0, "centre_eV": -1.94, "lower_mark_eV": -3.6, "upper_mark_eV": -0.4}, "Mo 4d": {"electrons_per_atom": 5.4, "centre_eV": -1.98, "lower_mark_eV": -3.6, "upper_mark_eV": -0.6}}, "states_at_the_fermi_level_per_eV_per_atom": 1.13, "mean_states_per_eV_per_atom_in_ranges_from_the_fermi_level": {"−1.5 to 0 eV": 1.3, "−0.3 to 0 eV": 1.07, "0 to 0.3 eV": 1.0, "0 to 1.5 eV": 0.67}, "shares_at_the_fermi_level_percent": {"Ti 3d": 39, "Ta 5d": 28, "Mo 4d": 17, "the rest": 15}, "states_at_the_fermi_level_per_eV_per_atom_of_its_element": {"Ti 3d": 1.34, "Ta 5d": 0.96, "Mo 4d": 0.59}}, "ground_state": {"method": "r²SCAN", "program": "our DFT code", "energy_above_hull_meV_per_atom": 34, "magnetic_order": "none"}, "notes_on_the_results": {"notes": ["Within 1.5 eV of the Fermi level the density of states, per eV and atom and averaged over about 0.1 eV, is highest (1.54) at −0.70 eV. It stays above half of that from −2.08 to +0.53 eV, which reaches beyond those 1.5 eV. Within 1.5 eV of the Fermi level it is lowest (0.43) at +1.10 eV.", "The remaining notes are on the crystal's structure and ground state.", "Another structure of this formula, one from OQMD in space group C2/m, lies 27 meV per atom below the crystal."]}, "run_times": {"this_property": ["Our DFT code, r²SCAN single point with density of states (6 atoms, 10×10×10 k-mesh, 19×19×19 k-mesh for the density of states): 2.3 min on 16 vCPUs (Intel Xeon)."]}}